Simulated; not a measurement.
{"formula": "KAc2I7", "space_group": "Cmmm", "property": "relaxed structure and formation energy", "method": {"name": "r²SCAN+rVV10", "program": "our DFT code", "known_error": "On compounds with a large volume per atom in our tests, it missed measured formation enthalpies by 0.06 eV per atom and volumes by 1.7% on average."}, "notes": ["The values with spin–orbit coupling rest on a further run, with no atom moved. All the others leave it out. In our tests on six compounds, our DFT code and VASP differed by 0.01 eV per atom on average in the coupling's effect on the formation energy.", "The hull is built from a list of measured and predicted phases of these elements, in the same method. Most of those were relaxed by a learned potential and then loosely by DFT, which in a few left the potential's cell as it was.", "A label such as I1 counts that element's sites, in the structure's order.", "The formation energy is relative to bcc K, fcc Ac and solid I₂.", "Our list of phases has no other structure of this formula, so none was compared.", "Actinium has no stable isotope, so this crystal is radioactive.", "The gap of a halide in r²SCAN+rVV10 is typically 25 to 35% too narrow, by our tests.", "With spin–orbit coupling a gap in r²SCAN+rVV10 is usually too narrow, so it needn't be nearer the real one than the gap without."], "values": {"formation_energy_eV_per_atom": -1.672, "energy_above_hull_meV_per_atom": 143, "cohesive_energy_eV_per_atom": 3.55, "band_gap_eV": 3.1, "gap_is_direct": false, "least_direct_gap_eV": 3.31, "density_g_per_cm3": 4.29, "volume_Å3_per_atom": 53.5, "magnetic_order": "none", "formation_energy_with_spin_orbit_eV_per_atom": -1.653, "band_gap_with_spin_orbit_eV": 2.87, "least_direct_gap_with_spin_orbit_eV": 3.1, "dimensions_of_bonding": 3, "is_polar": false, "nearest_neighbours_Å": {"Ac–I": 3.23, "K–I": 4.32}, "neighbours": {"K": "10 I (8 at 4.32 and 2 at 4.40 Å)", "Ac": "7 I at 3.23 to 3.38 Å [AcI₇ pentagonal bipyramid]", "I1": "2 Ac at 3.26 Å (180° apart)", "I2": "2 Ac at 3.23 Å (163° apart) and 1 K at 4.40 Å", "I3": "2 Ac at 3.34 and 3.38 Å (107° apart) and 2 K at 4.32 Å"}, "lowest_mixture_of_other_formulas": [{"formula": "AcI3", "space_group": "P6_3/m", "share_of_atoms": 0.8, "formation_energy_eV_per_atom": -1.845, "structure_is_by_analogy": true}, {"formula": "KI", "space_group": "Fm-3m", "share_of_atoms": 0.2, "formation_energy_eV_per_atom": -1.693, "structure_is_from": "the Materials Project"}], "energy_above_that_mixture_meV_per_atom": 143}, "structure": {"cell": {"a": 10.285, "b": 16.261, "c": 6.397}, "sites": [["K", "2a", 0, 0, 0], ["Ac", "4j", 0, 0.2997, 0.5], ["I", "2c", 0.5, 0, 0.5], ["I", "4i", 0, 0.2709, 0], ["I", "8q", 0.1888, 0.1326, 0.5]], "relaxed_in": "r²SCAN+rVV10", "before_relaxation": {"source": "a guess, made by putting other elements into a known structure and scaling its cell", "space_group": "Cmmm", "cell": {"a": 10.384, "b": 16.647, "c": 6.493}, "sites": [["K", "2a", 0, 0, 0], ["Ac", "4j", 0, 0.3019, 0.5], ["I", "2c", 0.5, 0, 0.5], ["I", "4i", 0, 0.2922, 0], ["I", "8q", 0.1879, 0.1377, 0.5]]}}, "notes_on_the_results": {"notes": ["DFT reaches this structure both by itself and after a learned potential has taken the relaxation's first steps. No distortion of lower symmetry was looked for, except any that an order of spins or orbitals brings, so the crystal may be unstable against one.", "Through its 7 I, Ac shares edges with 2 Ac, and corners with 3 Ac. That count leaves out K.", "No moments survive from a start with parallel spins.", "The band gap is indirect, from Γ to a point near k = (0, 1, 0.08). The least direct gap lies at a point near k = (0, 0.76, 0.08). Here k is in the reciprocal axes of the conventional cell."]}, "run_times": {"relaxation_and_ground_state": ["The learned potential PET-MAD, first guess at the structure, which DFT may not use (10 atoms): 13 s on 4 vCPUs (AMD EPYC).", "Our DFT code, r²SCAN+rVV10 single point, 3 runs (10 atoms): from 36 s (12 k-points) to 2.9 min (24 k-points, spin-polarised) on 4 vCPUs (Intel Xeon), summing to 5.6 min.", "Our DFT code, r²SCAN+rVV10 relaxation, 2 runs (10 atoms): 55 s (72 k-points, 2 steps) and 94 s (24 k-points, 10 steps) on 16 vCPUs (Intel Xeon).", "Our DFT code, r²SCAN+rVV10 relaxation (10 atoms, 12 k-points, 7 steps): 5.3 min on 4 vCPUs (Intel Xeon).", "Our DFT code, r²SCAN+rVV10 single point with band energies (10 atoms, 24 k-points, bands at 35 k-points): 13 s on 16 vCPUs (AMD EPYC).", "Our DFT code, r²SCAN+rVV10 single point with band energies, 3 runs (10 atoms, 24 k-points): from 48 s (bands at 15 k-points) to 57 s (bands at 17 k-points) on 4 vCPUs (Intel Xeon), summing to 2.6 min.", "Our DFT code, r²SCAN+rVV10+SOC single point with band energies, 2 runs (10 atoms, 12 k-points): 2.3 min (bands at 13 k-points) and 6.9 min (with a search for the band edges over many further k-points) on 16 vCPUs.", "Together these used 4.1 vCPU-hours."]}}